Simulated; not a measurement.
{"formula": "CuAs3O8", "space_group": "C2/m", "property": "spin–orbit splittings at the band edges", "method": {"name": "r²SCAN with spin–orbit coupling", "program": "dft", "known_error": "In our tests on 11 semiconductors with no atom heavier than tellurium, r²SCAN's split-off energies were typically 5% under the measured ones (in Carrier and Wei, arXiv:cond-mat/0403409), while its gaps are usually too narrow, and its spin splittings have had only one test against measurement (Sakano et al., arXiv:1205.3005)."}, "notes": ["The bands, and so the gap, were made self-consistent with spin–orbit coupling, with no atom moved.", "The crystal has an inversion, which with time reversal keeps every level twofold, so no band's spins are split.", "Coordinates of k are in the reciprocal axes of the conventional cell.", "The remaining notes are on the crystal's structure and ground state.", "r²SCAN binds monovalent Cu in oxides too weakly against divalent Cu and the metal, by about 0.1 eV for each Cu atom in our test against measurement. So it makes Cu₂O unstable against CuO and Cu, though the real one is stable.", "r²SCAN puts Cu's and Ag's filled d levels too high, so such a compound's gap is typically 0.8 to 1.5 eV too narrow, and can close."], "caution": "The crystal's structure or ground state is in some doubt; see the notes after the results.", "values": {"r²SCAN_gap_without_the_coupling_eV": 0.14, "r²SCAN_gap_with_the_coupling_eV": 0.12, "valence_top_at": "near k = (0, 0.33, 0.5)", "conduction_bottom_at": "near k = (0.17, 0, −0.19)", "valence_spin_splitting_meV": 0, "valence_spin_splitting_coefficient_α_eV_Å": 0, "conduction_spin_splitting_meV": 0, "conduction_spin_splitting_coefficient_α_eV_Å": 0}, "structure": {"cell": {"a": 8.058, "b": 5.256, "c": 7.549, "beta": 98.7}, "sites": [["Cu", "2a", 0, 0, 0], ["As", "2c", 0, 0, 0.5], ["As", "4i", 0.3257, 0, 0.2958], ["O", "4i", 0.2212, 0, 0.4775], ["O", "4i", 0.2253, 0, 0.0906], ["O", "8j", 0.0401, 0.2421, 0.6785]], "relaxed_in": "r²SCAN", "starting_structure": "a calculated one from the Open Quantum Materials Database"}, "ground_state": {"method": "r²SCAN", "program": "dft", "energy_above_hull_meV_per_atom": 100, "magnetic_order": "none"}, "notes_on_the_results": {"notes": ["Without the coupling, neither edge is a threefold level that lies clear of the other bands, so no split-off energy is given.", "The remaining notes are on the crystal's structure and ground state.", "The crystal's relaxation moved far from the starting structure."]}, "run_times": {"this_property": ["r²SCAN+SOC single point with band energies (12 atoms, 100 k-points, with a search for the band edges over many further k-points): 15 s on 16 vCPUs (AMD EPYC)."]}}